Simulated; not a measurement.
{"material": "amorphous SiO₂/largely crystalline HfO₂ with an oxide layer of 75% Sc and 25% Al", "family": "dipole layers between amorphous silica and largely crystalline hafnia", "design": {"dopant": "Sc", "codopant": "Al", "share": 25}, "added_cations_1e14_per_cm2": {"Al": 1.81, "Sc": 5.44}, "method": "Learned potentials made this structure. NEP89 quenched the two films, and PET-MAD relaxed them, and then, with every mass set to 25 u, melted the middle of the stack at 5000 K, held it at 3200 K for 4.5 ps, cooled it to 1400 K in 9 ps and then to 100 K, and relaxed it. r²SCAN at 500 eV (PAW, Γ point, dipole correction) then relaxed it for up to 12 steps, towards 0.12 eV/Å. Atoms tagged 0 stayed where the potentials put them, and those tagged 2 moved as one body. The undoped stacks' and crystalline oxides' values were calculated beforehand in the DFT code, with the same PAW files. A threshold shift is the vacuum step of a blank, which is the same stack with a layer of HfO₂, less this stack's.", "check_against_measurements": "This method missed its check: for six elements, differences between mean shifts were 0.32 V off, where 0.25 was allowed and predicting no change gives 0.44. That supports a large change's direction, and not its size. The other quantities are unchecked. Measured with Al alone, in other stacks: +40 mV for each 10¹⁴/cm² (Suarez-Segovia et al., IEEE Electron Device Letters), and +0.12 V for 0.56 nm of its oxide (Zheng et al., IEEE Transactions on Electron Devices, 2022). Measured with Sc alone, in other stacks: −0.05 V for a whole film of its oxide, with fixed charge taken out (Adachi et al., ECS Transactions 11(4), 157, 2007).", "limits": "There is no silicon channel, gate metal or fixed charge, and the layer was put at the interface by hand. The potentials have no explicit long-range electrostatics. PET-MAD's energies favour large dipoles more than r²SCAN's do, so it probably exaggerates differences between layers. The slab's free faces can set its gap. The melt's height is fixed by an assumed volume for each oxide, which the added thickness mostly repeats.", "note": "This is one small glass. Its step scatters from glass to glass by 0.6 to 1.2 V, depending on the layer, so only the mean of many is a prediction. A state's shares are as the DFT code divides it among the atoms, and another division would give other shares.", "zero_of_the_shifts": "The blank only adds HfO₂ to HfO₂, which should shift nothing, yet its vacuum step lies 0.26 ± 0.05 V from that of the stack with no layer, for an unknown cause. So the zero of these shifts is unsure by about that much, and those from the blank were mostly more negative than the measured ones. This layer's mean shift is negative from the blank and positive from the stack with no layer, so the calculation doesn't show which way it moves a threshold.", "threshold_shift_of_all_cells_V": {"mean": -0.063, "standard_error": 0.067, "cells": 127, "mean_from_the_stack_with_no_layer": 0.198}, "r2SCAN": {"vacuum_step_hafnia_less_silica_eV": -2.451, "slab_gap_eV": 3.664, "highest_filled_state_shares": {"Si": 0.03, "O": 0.95, "Hf": 0.0, "Sc": 0.02, "Al": 0.0}, "lowest_empty_state_shares": {"Si": 0.0, "O": 0.4, "Hf": 0.6, "Sc": 0.0, "Al": 0.0}, "threshold_shift_V": 1.058, "largest_force_left_eV_per_angstrom": 0.105, "dopants": {"Al": {"effective_coordination_number": 3.91, "oxygen_bond_angstrom": 1.756, "share_of_its_oxygens_on_Si": 0.5, "share_of_its_oxygens_on_Hf": 0.5}, "Sc": {"effective_coordination_number": 4.45, "oxygen_bond_angstrom": 2.043, "share_of_its_oxygens_on_Si": 0.43, "share_of_its_oxygens_on_Hf": 0.61}}, "Si_O_Si_bridges": 41, "oxygens_on_one_Si": 14, "O_O_bonds": 0}, "structure_from_the_learned_potentials": {"cell_angstrom": [10.5, 10.5, 28.0], "elements": "Si O O O O O O O O O Si Si O Si O O O O O Si O O Si Si Si O O Si O O O O O Si Si Si Si O O O Si O Si O O Si O Si O O O O O O O Si Si O O Si O Si Si O O Si O O O O O Si Hf Hf O Hf Hf O O O Hf O Hf O O O O O O O O O O O Hf Hf O O O O O O O O O O O Hf O O O Hf O Hf Hf O Hf O O Hf O Hf Hf O O Hf O O Hf O O Hf Hf O Hf O O O Hf O Hf O O Hf O Sc Sc O Sc O O Sc O Al O Sc O Sc Al O O O O O", "tags": "01001000000011111010000110011010001111010101011010101011001001100001111011121212221222222221112211222112122112121211121212221112211121211112122111111111111111111111", "positions_angstrom": [[1.001, 0.464, 6.001], [0.784, 9.337, 9.908], [0.733, 9.462, 5.375], [10.414, 1.648, 5.66], [2.713, 0.805, 12.031], [9.079, 9.995, 8.339], [3.467, 5.588, 7.214], [7.79, 6.24, 5.013], [2.524, 7.428, 5.388], [0.857, 7.606, 7.326], [3.625, 1.691, 6.465], [9.263, 5.832, 5.596], [9.119, 2.898, 11.686], [3.998, 1.714, 11.714], [8.199, 8.877, 12.97], [9.558, 5.392, 11.843], [7.255, 4.588, 12.581], [1.061, 4.887, 7.563], [3.597, 3.318, 11.712], [0.24, 6.236, 7.956], [2.949, 3.075, 6.952], [9.174, 3.035, 7.693], [0.988, 7.881, 5.724], [8.379, 4.326, 11.457], [3.074, 4.63, 10.932], [4.939, 6.402, 5.065], [7.831, 2.153, 5.635], [7.129, 5.651, 13.865], [10.471, 6.418, 9.504], [4.55, 7.909, 7.145], [4.742, 1.427, 10.272], [6.599, 3.22, 7.693], [0.977, 0.293, 7.607], [2.572, 4.368, 7.826], [8.831, 1.598, 10.766], [0.041, 10.435, 8.926], [0.281, 6.028, 11.005], [7.639, 9.017, 10.204], [10.41, 6.859, 5.004], [3.725, 8.125, 13.898], [3.802, 6.824, 6.18], [7.803, 2.09, 9.647], [9.294, 2.764, 6.069], [8.032, 4.543, 9.845], [5.089, 1.95, 5.797], [7.414, 9.542, 11.724], [3.089, 4.254, 9.347], [7.906, 3.385, 8.67], [1.473, 4.976, 11.114], [3.947, 0.714, 7.698], [4.934, 1.467, 13.068], [9.305, 6.053, 7.22], [10.197, 1.106, 10.027], [6.349, 5.993, 7.175], [0.343, 7.442, 11.821], [5.083, 0.982, 14.632], [7.565, 9.588, 8.669], [6.233, 4.165, 5.238], [0.668, 9.806, 12.636], [6.339, 5.727, 5.568], [6.504, 0.295, 8.443], [4.907, 0.381, 8.986], [1.184, 8.837, 11.395], [2.498, 0.951, 5.553], [7.126, 8.416, 7.65], [6.422, 2.822, 6.106], [9.533, 4.225, 5.344], [5.849, 9.2, 12.034], [5.64, 7.027, 9.42], [3.814, 5.959, 11.528], [4.414, 9.474, 9.532], [5.906, 7.376, 7.88], [2.002, 2.838, 18.799], [8.729, 2.85, 18.831], [0.169, 0.18, 15.23], [8.858, 7.009, 22.568], [5.363, 8.108, 18.834], [1.855, 8.264, 20.983], [3.529, 9.456, 19.293], [1.858, 0.289, 21.178], [3.607, 9.676, 21.467], [5.357, 8.264, 20.985], [7.17, 5.54, 17.583], [0.11, 5.86, 22.991], [3.607, 3.053, 22.938], [8.858, 5.537, 21.182], [0.108, 8.299, 22.94], [5.356, 3.013, 20.982], [7.103, 3.052, 22.938], [7.107, 8.302, 22.943], [3.609, 0.613, 22.992], [9.249, 1.242, 17.816], [3.87, 1.681, 18.543], [0.214, 4.897, 15.52], [3.608, 4.424, 21.467], [0.108, 9.674, 21.47], [1.846, 2.537, 14.225], [0.068, 6.81, 19.113], [0.108, 3.051, 22.936], [7.106, 0.612, 22.996], [1.858, 3.014, 20.982], [7.171, 9.438, 19.293], [0.157, 3.786, 19.165], [3.608, 5.862, 22.994], [3.653, 6.939, 19.126], [8.857, 8.264, 20.985], [5.359, 0.288, 21.178], [0.087, 10.361, 17.276], [3.907, 4.879, 15.514], [5.356, 5.538, 21.179], [0.237, 7.862, 14.809], [7.107, 9.675, 21.472], [8.831, 6.619, 17.259], [1.859, 7.009, 22.565], [5.395, 2.88, 18.958], [6.791, 4.869, 15.291], [9.834, 9.298, 14.054], [8.856, 0.288, 21.183], [5.445, 4.145, 17.417], [5.358, 1.76, 22.566], [8.816, 9.255, 17.149], [8.857, 1.76, 22.567], [5.357, 7.01, 22.568], [7.106, 5.863, 22.992], [7.094, 4.215, 19.36], [3.422, 10.49, 17.467], [8.692, 4.118, 17.379], [0.108, 0.612, 22.992], [1.859, 1.761, 22.565], [5.315, 9.652, 17.436], [0.092, 9.392, 19.218], [1.805, 7.896, 18.853], [7.106, 4.425, 21.467], [2.168, 3.889, 17.157], [0.108, 4.425, 21.466], [3.605, 4.193, 19.316], [6.911, 1.694, 18.628], [1.886, 6.418, 17.373], [8.891, 7.98, 18.826], [1.86, 5.539, 21.175], [2.036, 4.243, 15.048], [3.604, 8.303, 22.937], [8.857, 3.014, 20.983], [3.658, 5.527, 17.623], [3.607, 0.458, 15.299], [10.469, 5.396, 17.494], [4.662, 8.028, 10.721], [5.945, 6.652, 13.546], [2.0, 0.674, 13.871], [1.887, 9.18, 17.236], [1.561, 1.164, 17.833], [5.574, 8.512, 13.981], [2.657, 8.21, 11.536], [3.029, 6.907, 12.893], [5.372, 6.711, 17.266], [10.368, 6.148, 14.011], [8.486, 6.402, 14.176], [7.245, 10.494, 17.587], [5.371, 3.948, 15.645], [8.052, 0.549, 11.715], [6.159, 10.302, 14.859], [1.938, 5.744, 13.653], [7.101, 6.92, 19.098], [5.488, 2.264, 15.507]]}, "structure_after_r2SCAN": {"cell_angstrom": [10.5, 10.5, 28.0], "elements": "Si O O O O O O O O O Si Si O Si O O O O O Si O O Si Si Si O O Si O O O O O Si Si Si Si O O O Si O Si O O Si O Si O O O O O O O Si Si O O Si O Si Si O O Si O O O O O Si Hf Hf O Hf Hf O O O Hf O Hf O O O O O O O O O O O Hf Hf O O O O O O O O O O O Hf O O O Hf O Hf Hf O Hf O O Hf O Hf Hf O O Hf O O Hf O O Hf Hf O Hf O O O Hf O Hf O O Hf O Sc Sc O Sc O O Sc O Al O Sc O Sc Al O O O O O", "tags": "01001000000011111010000110011010001111010101011010101011001001100001111011121212221222222221112211222112122112121211121212221112211121211112122111111111111111111111", "positions_angstrom": [[1.001, 0.464, 6.001], [0.802, 9.336, 9.859], [0.733, 9.462, 5.375], [10.414, 1.648, 5.66], [2.844, 0.862, 11.906], [9.079, 9.995, 8.339], [3.467, 5.588, 7.214], [7.79, 6.24, 5.013], [2.524, 7.428, 5.388], [0.857, 7.606, 7.326], [3.625, 1.691, 6.465], [9.263, 5.832, 5.596], [9.189, 2.951, 11.641], [4.099, 1.808, 11.604], [8.125, 8.911, 12.954], [9.594, 5.428, 11.801], [7.232, 4.635, 12.384], [1.061, 4.887, 7.563], [3.685, 3.404, 11.685], [0.24, 6.236, 7.956], [2.949, 3.075, 6.952], [9.174, 3.035, 7.693], [0.988, 7.881, 5.724], [8.438, 4.361, 11.365], [3.106, 4.682, 10.888], [4.939, 6.402, 5.065], [7.831, 2.153, 5.635], [7.079, 5.78, 13.564], [10.482, 6.452, 9.494], [4.55, 7.909, 7.145], [4.813, 1.53, 10.167], [6.599, 3.22, 7.693], [0.977, 0.293, 7.607], [2.572, 4.368, 7.826], [8.878, 1.636, 10.75], [0.044, 10.438, 8.905], [0.331, 6.048, 10.975], [7.596, 9.064, 10.223], [10.41, 6.859, 5.004], [3.803, 8.13, 13.951], [3.802, 6.824, 6.18], [7.796, 2.11, 9.674], [9.294, 2.764, 6.069], [8.099, 4.583, 9.77], [5.089, 1.95, 5.797], [7.38, 9.637, 11.723], [3.131, 4.256, 9.327], [7.906, 3.385, 8.67], [1.492, 4.964, 11.05], [3.947, 0.714, 7.698], [5.117, 1.59, 12.898], [9.305, 6.053, 7.22], [10.222, 1.13, 9.99], [6.349, 5.993, 7.175], [0.366, 7.478, 11.771], [5.179, 1.092, 14.443], [7.565, 9.588, 8.669], [6.233, 4.165, 5.238], [0.629, 9.887, 12.524], [6.339, 5.727, 5.568], [6.504, 0.295, 8.443], [4.921, 0.4, 8.963], [1.193, 8.878, 11.355], [2.498, 0.951, 5.553], [7.126, 8.416, 7.65], [6.422, 2.822, 6.106], [9.533, 4.225, 5.344], [5.805, 9.4, 12.056], [5.665, 7.043, 9.427], [3.792, 6.039, 11.476], [4.439, 9.513, 9.562], [5.906, 7.376, 7.88], [1.991, 3.005, 18.417], [8.678, 3.0, 18.417], [0.207, 0.431, 14.96], [8.831, 7.144, 22.144], [5.353, 8.264, 18.416], [1.828, 8.399, 20.56], [3.503, 9.594, 18.912], [1.831, 0.424, 20.755], [3.58, 9.811, 21.044], [5.33, 8.399, 20.562], [7.132, 5.691, 17.171], [0.084, 5.995, 22.568], [3.58, 3.188, 22.515], [8.831, 5.672, 20.758], [0.08, 8.434, 22.517], [5.329, 3.148, 20.558], [7.076, 3.187, 22.514], [7.08, 8.437, 22.519], [3.582, 0.748, 22.568], [9.216, 1.401, 17.438], [3.831, 1.829, 18.21], [0.142, 4.976, 15.229], [3.581, 4.56, 21.044], [0.08, 9.809, 21.046], [1.828, 2.633, 13.914], [0.02, 6.988, 18.715], [0.081, 3.186, 22.513], [7.08, 0.747, 22.573], [1.831, 3.149, 20.559], [7.167, 9.591, 18.824], [0.122, 3.952, 18.765], [3.581, 5.997, 22.571], [3.637, 7.094, 18.701], [8.83, 8.399, 20.562], [5.332, 0.423, 20.754], [0.075, 10.553, 16.946], [3.861, 4.983, 15.089], [5.329, 5.674, 20.755], [0.155, 8.067, 14.709], [7.08, 9.81, 21.048], [8.787, 6.783, 16.866], [1.832, 7.144, 22.142], [5.367, 3.03, 18.534], [6.694, 5.012, 14.976], [9.74, 9.496, 13.973], [8.83, 0.423, 20.759], [5.369, 4.351, 17.052], [5.331, 1.894, 22.142], [8.795, 9.442, 16.626], [8.83, 1.895, 22.144], [5.33, 7.144, 22.144], [7.079, 5.998, 22.568], [7.052, 4.358, 18.952], [3.393, 10.647, 17.128], [8.642, 4.273, 16.98], [0.081, 0.747, 22.569], [1.832, 1.896, 22.142], [5.26, 9.789, 17.057], [0.04, 9.546, 18.82], [1.774, 8.035, 18.437], [7.079, 4.56, 21.043], [2.173, 4.051, 16.789], [0.082, 4.56, 21.043], [3.576, 4.362, 18.919], [6.868, 1.853, 18.142], [1.84, 6.567, 16.978], [8.83, 8.162, 18.382], [1.833, 5.674, 20.752], [1.959, 4.337, 14.725], [3.576, 8.438, 22.514], [8.83, 3.149, 20.56], [3.631, 5.708, 17.205], [3.683, 0.549, 15.004], [10.421, 5.539, 17.159], [4.735, 8.067, 10.741], [5.94, 6.806, 13.14], [1.984, 0.759, 13.656], [1.868, 9.347, 16.865], [1.549, 1.34, 17.462], [5.633, 8.57, 13.97], [2.686, 8.324, 11.57], [3.064, 7.014, 12.853], [5.356, 6.916, 16.809], [10.307, 6.364, 13.847], [8.413, 6.51, 13.975], [7.184, 10.676, 17.028], [5.304, 4.055, 15.296], [8.146, 0.589, 11.743], [6.324, 10.482, 14.788], [1.849, 5.924, 13.475], [7.064, 7.065, 18.694], [5.492, 2.369, 15.37]]}, "run_times": ["melt and quench of 2 cells with the learned potential PET-MAD, 64 runs (164 atoms): 2,057 to 5,938 s each on 4 vCPUs (AMD EPYC, Intel Xeon).", "r²SCAN relaxation, 128 runs (164 atoms): 103 to 852 s each on 16 vCPUs (AMD EPYC, Intel Xeon).", "HSE06 single point, 4 runs (164 atoms): 403 to 654 s each on 16 vCPUs (AMD EPYC)."]}